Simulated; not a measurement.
{"formula": "Ba2Fe2OSe2F2", "space_group": "I4/mmm", "property": "band gap", "method": {"name": "HSE06, without phonons or spin–orbit coupling", "program": "dft", "known_error": "In our tests on 44 magnetic insulators of 3d metals, HSE06 missed the measured gap, mostly an edge of absorption, by 0.7 eV on average, and was usually too wide."}, "notes": ["Whether the gap is direct is judged in the zone of the magnetic cell, which is 4 times as large as the crystal's primitive cell and folds its bands.", "Excitations within a partly filled d shell can absorb light far below this gap.", "The remaining notes are on the crystal's structure and ground state.", "r²SCAN can choose the wrong magnetic order, or give one to a crystal that really has none.", "r²SCAN puts the magnetic metals Cr, Fe and Co too low in energy beside many of their compounds, so this crystal's energy above the hull may be too high."], "structure": {"cell": {"a": 4.175, "c": 19.726}, "sites": [["Ba", "4e", 0, 0, 0.1695], ["Fe", "4c", 0, 0.5, 0], ["O", "2a", 0, 0, 0], ["Se", "4e", 0, 0, 0.4116], ["F", "4d", 0, 0.5, 0.25]], "relaxed_in": "r²SCAN", "starting_structure": "a measured one from the Crystallography Open Database"}, "values": {"band_gap_eV": 3.09, "gap_type": "indirect", "least_direct_gap_eV": 3.17}, "ground_state": {"method": "r²SCAN", "program": "dft", "energy_above_hull_meV_per_atom": 31, "band_gap_eV": 0.78, "magnetic_order": "antiferromagnetic"}, "run_times": {"this_property": ["HSE06 single point with band energies (36 atoms, 12 k-points, bands at 6 k-points, spin-polarised): 74 s on 32 vCPUs (AMD EPYC)."]}}